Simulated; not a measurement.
{"material": "amorphous In₅₇Zn₄₃ oxide", "nominal_atomic_percent": {"In": 24.95, "O": 56.24, "Zn": 18.82}, "how_its_cells_were_made": "The learned potential PET-MAD-S 1.6 cooled 6 melts of about 99 atoms (starting temperature 2900 to 3500 K) at 64 to 230 K/ps, with its pressure corrected to DFT's, to 45% of their starting temperature, and then to 300 K in a few ps. VASP, in r²SCAN+rVV10 without spin, then relaxed each glass's atoms and volume at 0 K. Springs kept the hot anions from pairing. So fast a quench leaves more disorder than a real glass has, and the composition may really crystallise or unmix.", "cell": "Number 2 of 6. One cell's values scatter about the glass's.", "atoms_in_the_cell": {"In": 24, "O": 54, "Zn": 18}, "structure": {"method": "A learned potential's quench, last relaxed in r²SCAN+rVV10 by our DFT code.", "cubic_cell_side_angstrom": 10.828, "positions_angstrom": {"In": [[4.14, 8.21, 1.58], [9.09, 8.37, 4.78], [10.25, 1.01, 5.35], [0.44, 6.17, 4.11], [7.15, 9.87, 6.83], [2.4, 2.91, 3.86], [3.76, 5.88, 10.0], [6.99, 4.06, 0.89], [9.88, 9.01, 8.85], [9.57, 3.76, 9.39], [8.57, 6.23, 6.86], [2.1, 9.06, 9.87], [0.52, 1.22, 9.02], [10.5, 8.6, 1.63], [4.3, 0.86, 8.91], [6.05, 4.47, 8.5], [1.63, 9.9, 3.61], [7.62, 1.16, 9.38], [7.44, 0.57, 3.98], [2.17, 0.66, 6.41], [4.72, 1.73, 1.65], [7.52, 9.97, 1.1], [6.04, 8.35, 9.36], [10.1, 1.45, 1.49]], "O": [[5.42, 7.16, 3.14], [8.57, 0.67, 0.33], [5.51, 1.05, 10.55], [3.96, 5.22, 7.96], [9.89, 5.55, 10.33], [2.1, 9.37, 5.71], [0.28, 0.33, 7.12], [10.29, 4.98, 7.73], [9.31, 1.39, 3.45], [9.28, 6.2, 4.79], [1.04, 7.76, 8.64], [4.93, 2.66, 7.94], [0.67, 4.09, 3.73], [2.81, 2.62, 1.66], [2.78, 10.37, 8.4], [7.38, 7.85, 5.99], [4.37, 7.54, 6.19], [7.89, 9.75, 8.85], [8.75, 10.38, 5.4], [5.42, 4.8, 10.43], [0.06, 6.44, 2.05], [3.56, 9.77, 2.82], [1.5, 6.09, 5.91], [4.0, 7.97, 10.05], [8.4, 8.79, 2.71], [5.6, 3.67, 2.31], [0.21, 8.35, 3.86], [0.3, 10.54, 2.05], [5.37, 9.78, 8.07], [6.15, 8.49, 0.68], [2.43, 2.2, 9.18], [2.04, 2.92, 6.27], [6.13, 9.94, 4.88], [9.87, 8.04, 6.95], [8.95, 3.47, 1.87], [3.53, 6.18, 1.42], [4.2, 1.76, 3.77], [0.1, 2.56, 10.73], [7.55, 3.32, 9.84], [9.19, 8.41, 0.01], [4.16, 0.43, 6.2], [0.32, 10.24, 9.94], [7.42, 4.49, 7.0], [1.8, 8.29, 0.96], [9.77, 3.04, 5.62], [7.19, 6.67, 8.81], [6.29, 0.41, 2.28], [6.84, 2.34, 5.0], [1.84, 5.11, 10.26], [7.15, 1.14, 7.35], [7.81, 5.93, 1.27], [1.36, 1.03, 4.42], [9.44, 1.99, 8.4], [3.91, 4.56, 4.49]], "Zn": [[5.56, 1.73, 6.36], [5.41, 3.31, 4.26], [4.55, 5.37, 2.81], [9.68, 5.16, 1.44], [3.48, 5.87, 6.04], [1.64, 6.28, 1.03], [8.16, 2.74, 6.65], [3.83, 9.22, 6.88], [8.32, 6.73, 10.37], [9.55, 3.43, 3.73], [4.51, 10.72, 4.23], [1.06, 7.97, 6.61], [3.12, 3.47, 7.77], [1.99, 3.19, 0.06], [7.12, 7.34, 2.29], [0.54, 5.98, 9.02], [5.72, 7.9, 4.92], [0.51, 4.15, 6.28]]}}, "density": {"method": "The volume that VASP's r²SCAN+rVV10 gave after the learned potential's quench.", "known_error": "It was 4% from the measured density (root mean square) in 45 oxide glasses and dense films.", "g_per_cm3": 6.27}, "thermal_conductivity": {"method": "Calculated by the harmonic theory of Allen and Feldman, in r²SCAN+rVV10 without spin, by our plane-wave PAW DFT code. That relaxed the cell's atoms again at its volume, to 0.003 eV/Å, and found its force constants by perturbation theory, at 500 eV and Γ. They were interpolated to 4×4×4 wavevectors, with the long-ranged forces of the Born charges. A mode's diffusivity sums its couplings to the others by the heat flux, and we gave that sum's delta function a Gaussian's standard deviation of 0.97 meV, which is four spacings of the lower half of the modes. The modes have Bose–Einstein statistics, and the structure is frozen at every temperature. Anharmonicity, the long free paths of sound waves, any electrons' heat and a film's interfaces are left out.", "known_error": "It usually reads low, and it failed its check on films. For about 55 bulk oxide glasses at room temperature, it gave a median 0.8 of the measured value, and 0.65 to 1.1 for eight in ten. About a quarter of those were measured as diffusivities, which we multiplied by our own heat capacities. For 19 oxide and nitride films the median was 0.8 too, but that range was 0.5 to 1.6, and it predicted the changes between one laboratory's films no better than assuming none. In–Zn and In–Ga–Zn oxides read 0.45 to 0.75, and no oxide of Hf or Zr could be checked. Other temperatures are nearly unchecked, and the cold values can be much lower still, as Si₃N₄'s was at 100 K.", "cautions": ["Some of these results are doubtful; see the notes after them."], "at_300_k_w_per_m_k": 0.73, "along_x_y_and_z_at_300_k_w_per_m_k": [0.769, 0.685, 0.736], "by_temperature_w_per_m_k": {"100 K": 0.428, "150 K": 0.551, "200 K": 0.635, "250 K": 0.691, "300 K": 0.73, "400 K": 0.776, "500 K": 0.8, "600 K": 0.815}, "notes_on_the_results": {"cautions": ["In this cell, the Bragg reflections are near or over our limit for a glass, so there may be some crystalline order."]}}, "dielectric_response": {"method": "Perturbation theory in r²SCAN+rVV10 by our DFT code, on a shifted 2×2×2 mesh, with the ions' part from the harmonic modes at Γ. One soft mode can dominate that part in a cell.", "known_error": "These weren't themselves checked against measurements. In 356 oxide cells both constants were a median 2% above those of a method in VASP, whose static constant erred by about 25% against measured oxides. That one was 1.6 to 1.8 times too high for five of nine films with much La or Zr, and only 0.4 to 0.6 of the four highest measured constants, those of Nb₂O₅, SrTa₂O₆, LaLuO₃ and a bismuth borate.", "electronic_dielectric_constant": 4.59, "static_dielectric_constant": 14.4, "mean_born_charges_e": {"In": 3.18, "O": -2.11, "Zn": 2.1}}, "notes_on_the_results": {"remarks": ["1 of the 6 melts showed Bragg peaks at first, and ended amorphous only when cooled again, faster."]}, "run_times": ["r²SCAN+rVV10 relaxation, perturbation theory with a field and Allen–Feldman sums in our DFT code (96 atoms): 717 s on 16 vCPUs (AMD EPYC)."]}